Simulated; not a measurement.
{"formula": "Li2PdH2", "space_group": "I4/mmm", "property": "Raman spectrum", "method": {"name": "harmonic modes at Γ, from force constants by perturbation theory in r²SCAN", "program": "The DFT code, with our own scripts for the modes and their symmetries", "known_error": "In our tests on 8 metals, half of 23 measured Raman lines were met within 2.1%, but three were 13 to 15% off."}, "notes": ["Only a few kinds of bond are examined in naming a mode's motion, so it may also stretch others.", "The lines' areas aren't calculated.", "The k-points can move a metal's low modes far: in our tests a denser mesh raised one by half in one metal, and made a large imaginary one real in another."], "caution": "Some of these results are doubtful; see the notes after them.", "values": {"lines_allowed_by_symmetry": 4, "strongest_line_cm-1": null, "strongest_line_percent_of_area": null, "strongest_line_efficiency_1e-9_per_cm_per_sr": null, "total_efficiency_1e-9_per_cm_per_sr": null, "lines": [{"frequency_cm-1": 288, "symmetry": "Eg", "kinetic_energy_and_motion": "Li 100%"}, {"frequency_cm-1": 405, "symmetry": "A1g", "kinetic_energy_and_motion": "Li 100%"}, {"frequency_cm-1": 475, "symmetry": "Eg", "kinetic_energy_and_motion": "H 100%; turns PdH₂ groups"}, {"frequency_cm-1": 1823, "symmetry": "A1g", "kinetic_energy_and_motion": "H 100%; stretches Pd–H symmetrically"}], "optical_modes_by_where_symmetry_allows_them": {"Raman": "2A1g + 2Eg", "infrared": "2A2u + 2Eu"}}, "structure": {"cell": {"a": 3.089, "c": 10.265}, "sites": [["Li", "4e", 0, 0, 0.3543], ["Pd", "2a", 0, 0, 0], ["H", "4e", 0, 0, 0.1627]], "relaxed_in": "r²SCAN", "starting_structure": "a calculated one from the Materials Project"}, "ground_state": {"method": "r²SCAN", "program": "dft", "energy_above_hull_meV_per_atom": 0, "magnetic_order": "none"}, "notes_on_the_results": {"notes": ["In r²SCAN the crystal has no gap, so any laser would be in resonance.", "A separate calculation of its harmonic spectrum, by frozen waves, found no imaginary mode at its own wavevectors."]}, "run_times": {"this_property": ["r²SCAN DFPT Γ-point phonons with their ground state (5 atoms, 1,728 k-points): 4.3 min on 16 vCPUs (Intel Xeon)."]}}